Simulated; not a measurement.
{"formula": "ZrCo4Rh", "space_group": "F-43m", "property": "relaxed structure and formation energy", "method": {"name": "r²SCAN", "program": "dft", "known_error": "On magnetic metals in our tests, it missed measured formation enthalpies by 0.08 eV per atom and volumes by 2% on average. Its competing phases and elements may have used any of our builds. Put on one zero, their energies agreed within 0.13 meV per atom in nine of ten, but about one magnetic run in fifty ended in another state."}, "notes": ["A learned potential took the relaxation's first steps, and DFT finished it. No distortion of lower symmetry was looked for, except any that an order of spins or orbitals brings, so the crystal may be unstable against one.", "The hull is built from a list of measured and predicted phases of these elements, in the same method. Most of those were relaxed by a learned potential and then loosely by DFT, which in a few left the potential's cell as it was.", "In our tests the cohesive energies of 22 transition metals missed by 0.4 eV per atom on average, and a compound carries its elements' errors in proportion.", "The states at the Fermi level are averaged over about 0.1 eV.", "The formation energy is relative to ω-Zr (lower in r²SCAN than its usual form), ferromagnetic fcc Co (lower in r²SCAN than its usual form) and fcc Rh.", "Our list of phases has no other structure of this formula, so none was compared.", "r²SCAN puts the magnetic metals Cr, Fe and Co too low in energy beside many of their compounds, so one that has been made can seem unstable, most of all where that element is among its competing phases. In our tests, the formation energies of CoSb, Co₂P, Zr₂Co, HfCo₂, FeGe, FeSi and Cr₃Si lay about 0.1 to 0.2 eV per atom above measured ones, but those of Pt's alloys with Cr or Fe (CrPt₃, FePt, FePt₃ and Fe₃Pt) lay about as far below.", "The calculation leaves out spin–orbit coupling, which is strong on Rh, and can change or remove the moments, and with them the order and any gap.", "r²SCAN can give a metal moments that are too large, or that the real one lacks, and can choose the wrong order."], "structure": {"cell": {"a": 6.768}, "sites": [["Zr", "4a", 0, 0, 0], ["Co", "16e", 0.625, 0.625, 0.625], ["Rh", "4c", 0.25, 0.25, 0.25]], "relaxed_in": "r²SCAN", "before_relaxation": {"source": "a calculated one from the Alexandria database", "space_group": "F-43m", "cell": {"a": 6.802}, "sites": [["Zr", "4a", 0, 0, 0], ["Co", "16e", 0.6243, 0.6243, 0.6243], ["Rh", "4c", 0.25, 0.25, 0.25]]}}, "values": {"formation_energy_eV_per_atom": -0.249, "energy_above_hull_meV_per_atom": 46, "cohesive_energy_eV_per_atom": 5.26, "band_gap_eV": 0.0, "states_at_fermi_level_per_eV_per_atom": 0.62, "unenhanced_sommerfeld_coefficient_mJ_per_K2_per_mol_of_atoms": 1.46, "density_g_per_cm3": 9.21, "volume_Å3_per_atom": 12.92, "magnetic_order": "ferromagnetic", "kind_of_order_is_decided_in_this_method": true, "net_moment_μB_per_formula_unit": 7.13, "dimensions_of_bonding": 3, "is_polar": false, "nearest_neighbours_Å": {"Co–Co": 2.39, "Co–Rh": 2.81, "Zr–Co": 2.81}, "neighbours": {"Zr": "12 Co at 2.81 Å and 4 Rh at 2.93 Å", "Co": "6 Co at 2.39 Å, 3 Zr at 2.81 Å and 3 Rh at 2.81 Å [icosahedron]", "Rh": "12 Co at 2.81 Å and 4 Zr at 2.93 Å"}, "lowest_mixture_of_other_formulas": [{"formula": "Co", "share_of_atoms": 0.507}, {"formula": "Zr3Rh4", "space_group": "R-3", "share_of_atoms": 0.292, "formation_energy_eV_per_atom": -0.875, "structure_is_from": "Alexandria"}, {"formula": "Zr6Co23", "space_group": "Fm-3m", "share_of_atoms": 0.201, "formation_energy_eV_per_atom": -0.195, "structure_is_from": "the Materials Project"}], "energy_above_that_mixture_meV_per_atom": 46}, "run_times": {"relaxation_and_ground_state": ["The learned potential PET-OMat, first guess at the structure, which DFT may not use (6 atoms): 9 s on 4 vCPUs (AMD EPYC).", "r²SCAN single point, 2 runs (6 atoms, spin-polarised): 11 s (5×5×5 k-mesh) and 21 s (8×8×8 k-mesh, light settings) on 4 vCPUs (AMD EPYC).", "r²SCAN relaxation (6 atoms, 8×8×8 k-mesh, spin-polarised, 4 steps): 15 s on 4 vCPUs (AMD EPYC).", "r²SCAN relaxation, 3 runs (spin-polarised): from 19 s (6 atoms, 8×8×8 k-mesh, 6 steps) to 29 s (12 atoms, 256 k-points, 7 steps) on 16 vCPUs (AMD EPYC), summing to 72 s.", "r²SCAN single point, 10 runs: from 6 s (6 atoms, 8×8×8 k-mesh, light settings) to 47 s (12 atoms, 256 k-points, spin-polarised, light settings) on 4 vCPUs (AMD EPYC), summing to 3.5 min.", "r²SCAN single point, 4 runs (12 atoms, spin-polarised): from 12 s to 28 s (both of those: 256 k-points, light settings) on 16 vCPUs (AMD EPYC), summing to 85 s.", "r²SCAN single point with band energies (6 atoms, 11×11×11 k-mesh, bands at 108 k-points, spin-polarised): 33 s on 4 vCPUs (AMD EPYC).", "Together these used 62 vCPU-minutes."]}}